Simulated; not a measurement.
{"material": "amorphous Sm₀.₉Ga₀.₁O₁.₅ on GaN", "family": "amorphous insulators on GaN and silicon carbide", "design": {"channel": "GaN", "host": "Sm", "guest": "Ga", "share": 0.1, "nitrogen": 0}, "what": "one periodic stack of amorphous Sm₀.₉Ga₀.₁O₁.₅ and GaN(0001), with two interfaces", "formula": "Ga124Sm36H18N120O69", "method": "Quenched from the melt with the learned potential PET-MAD, and partly relaxed in r²SCAN (our DFT code) with the channel's inner planes held. The barriers use this stack's line-up, HSE06 edges for the channel, and dielectric-dependent PBE0 edges for the vibrating glass. The channel is two mirrored halves, whose backs are capped with hydrogen and face each other across a gap.", "check_against_measurements": {"summary": "Barriers for holes were compared with 18 photoemission values from three groups, mostly of simple oxides on GaN. A change of insulator within one group's values was 0.63 eV off, against 1.03 eV for predicting no change, but among the metal oxides alone it was hardly better than predicting no change. Barriers for electrons failed the same check (1.6 eV off, no better than no change), and oxynitrides, the interface's own dipole and the other properties are unchecked.", "properties": {"barrier for holes": {"bar": "missed, with an error in a change of 0.63 eV, where 0.5 was allowed and predicting no change gives 1.03", "least_change_taken_as_resolved": "0.65 eV"}}, "failed": {"barrier for electrons": "an error in a change of 1.63 eV, against a bar of 0.50 and 1.60 for predicting no change"}}, "known_limit": "Against 12 measured cases on GaN and SiC, ten of this method's conduction edges were within about 0.8 eV, as often high as low. MgO's was about 3 eV too low, and that of an oxide of Al and Ti 1.5 eV too high. So a change in the barrier for electrons between insulators was no better than predicting none. Where our DFT code holds a lanthanide's 4f shell in the core, it uses pslibrary's PAW files with an added f projector. That projector was set by agreement with VASP, so a repeat in VASP isn't wholly independent.", "caveats": ["The learned potential treated Sm as Y. DFT has Sm with its 4f shell in the core, so the edges leave out any 4f levels.", "By our own rule, a cell is partly crystallised if its cations' strongest Bragg peak is over half a perfect crystal's. Glassy ones have 0.15 to 0.4 of it, and some lie between.", "The hybrid's gaps of these glasses can miss those of real films by about 2 eV either way. Silica's is 9.9 eV against a measured 8.9 (Afanas'ev and Stesmans, 2000), and MgO's barriers on GaN are 2.3 eV for holes and 0.1 for electrons, against a measured 1.2 and 2.8 (Supardan and colleagues, 2019)."], "quench_ps": 13.8, "partly_crystallised": false, "strongest_bragg_peak_of_the_cations": 0.408, "barriers_ev": {"electrons": 1.131, "holes": 1.017}, "r2scan_gap_at_one_k_point_ev": 1.707, "largest_force_left_ev_angstrom": 0.078, "structure_from_learned_potential": {"lattice_angstrom": [[9.567, 5.524, 0.0], [-9.567, 5.524, 0.0], [0.0, 0.0, 45.759]], "sites_fractional": [["Ga", 0.9957, 0.4985, 0.6147], ["Ga", 0.1658, 0.8344, 0.6046], ["Ga", 0.0111, 0.0002, 0.6143], ["Ga", 0.1687, 0.3402, 0.6125], ["Ga", 0.3373, 0.6661, 0.6062], ["Ga", 0.3373, 0.18, 0.6124], ["Ga", 0.5056, 0.507, 0.6145], ["Ga", 0.6735, 0.8376, 0.6155], ["Ga", 0.4909, 0.9998, 0.6141], ["Ga", 0.6667, 0.3312, 0.6144], ["Ga", 0.8282, 0.6629, 0.6152], ["Ga", 0.8361, 0.1691, 0.6132], ["N", 0.1682, 0.6666, 0.5996], ["N", 0.3293, 0.0056, 0.598], ["N", 0.1674, 0.1719, 0.5988], ["N", 0.3385, 0.5022, 0.5974], ["N", 0.503, 0.8372, 0.6004], ["N", 0.5061, 0.3407, 0.5991], ["N", 0.6691, 0.6721, 0.5992], ["N", 0.8414, 0.0024, 0.6003], ["N", 0.6632, 0.1616, 0.5996], ["N", 0.8321, 0.4997, 0.5994], ["N", 0.9959, 0.8276, 0.5987], ["N", 0.0005, 0.3373, 0.5986], ["Ga", 0.1651, 0.6642, 0.555], ["Ga", 0.3351, 0.003, 0.5552], ["Ga", 0.1662, 0.167, 0.5565], ["Ga", 0.3344, 0.4982, 0.5552], ["Ga", 0.5033, 0.836, 0.5564], ["Ga", 0.5019, 0.3352, 0.5567], ["Ga", 0.6668, 0.6673, 0.557], ["Ga", 0.8345, 0.0005, 0.5574], ["Ga", 0.667, 0.167, 0.557], ["Ga", 0.8325, 0.4999, 0.5571], ["Ga", 0.9962, 0.8324, 0.5557], ["Ga", 0.9997, 0.3334, 0.5565], ["N", 0.0, 0.5, 0.5424], ["N", 0.1667, 0.8333, 0.5424], ["N", 0.0, 0.0, 0.5424], ["N", 0.1667, 0.3333, 0.5424], ["N", 0.3333, 0.6667, 0.5424], ["N", 0.3333, 0.1667, 0.5424], ["N", 0.5, 0.5, 0.5424], ["N", 0.6667, 0.8333, 0.5424], ["N", 0.5, 0.0, 0.5424], ["N", 0.6667, 0.3333, 0.5424], ["N", 0.8333, 0.6667, 0.5424], ["N", 0.8333, 0.1667, 0.5424], ["Ga", 0.0, 0.5, 0.4996], ["Ga", 0.1667, 0.8333, 0.4996], ["Ga", 0.0, 0.0, 0.4996], ["Ga", 0.1667, 0.3333, 0.4996], ["Ga", 0.3333, 0.6667, 0.4996], ["Ga", 0.3333, 0.1667, 0.4996], ["Ga", 0.5, 0.5, 0.4996], ["Ga", 0.6667, 0.8333, 0.4996], ["Ga", 0.5, 0.0, 0.4996], ["Ga", 0.6667, 0.3333, 0.4996], ["Ga", 0.8333, 0.6667, 0.4996], ["Ga", 0.8333, 0.1667, 0.4996], ["N", 0.1667, 0.6667, 0.4857], ["N", 0.3333, 1.0, 0.4857], ["N", 0.1667, 0.1667, 0.4857], ["N", 0.3333, 0.5, 0.4857], ["N", 0.5, 0.8333, 0.4857], ["N", 0.5, 0.3333, 0.4857], ["N", 0.6667, 0.6667, 0.4857], ["N", 0.8333, 1.0, 0.4857], ["N", 0.6667, 0.1667, 0.4857], ["N", 0.8333, 0.5, 0.4857], ["N", 0.0, 0.8333, 0.4857], ["N", 1.0, 0.3333, 0.4857], ["Ga", 0.1667, 0.6667, 0.4429], ["Ga", 0.3333, 1.0, 0.4429], ["Ga", 0.1667, 0.1667, 0.4429], ["Ga", 0.3333, 0.5, 0.4429], ["Ga", 0.5, 0.8333, 0.4429], ["Ga", 0.5, 0.3333, 0.4429], ["Ga", 0.6667, 0.6667, 0.4429], ["Ga", 0.8333, 1.0, 0.4429], ["Ga", 0.6667, 0.1667, 0.4429], ["Ga", 0.8333, 0.5, 0.4429], ["Ga", 0.0, 0.8333, 0.4429], ["Ga", 1.0, 0.3333, 0.4429], ["N", 0.0, 0.5, 0.4289], ["N", 0.1667, 0.8333, 0.4289], ["N", 0.0, 0.0, 0.4289], ["N", 0.1667, 0.3333, 0.4289], ["N", 0.3333, 0.6667, 0.4289], ["N", 0.3333, 0.1667, 0.4289], ["N", 0.5, 0.5, 0.4289], ["N", 0.6667, 0.8333, 0.4289], ["N", 0.5, 0.0, 0.4289], ["N", 0.6667, 0.3333, 0.4289], ["N", 0.8333, 0.6667, 0.4289], ["N", 0.8333, 0.1667, 0.4289], ["Ga", 0.0, 0.5, 0.3861], ["Ga", 0.1667, 0.8333, 0.3861], ["Ga", 0.0, 0.0, 0.3861], ["Ga", 0.1667, 0.3333, 0.3861], ["Ga", 0.3333, 0.6667, 0.3861], ["Ga", 0.3333, 0.1667, 0.3861], ["Ga", 0.5, 0.5, 0.3861], ["Ga", 0.6667, 0.8333, 0.3861], ["Ga", 0.5, 0.0, 0.3861], ["Ga", 0.6667, 0.3333, 0.3861], ["Ga", 0.8333, 0.6667, 0.3861], ["Ga", 0.8333, 0.1667, 0.3861], ["N", 0.1667, 0.6667, 0.3721], ["N", 0.3333, 1.0, 0.3721], ["N", 0.1667, 0.1667, 0.3721], ["N", 0.3333, 0.5, 0.3721], ["N", 0.5, 0.8333, 0.3721], ["N", 0.5, 0.3333, 0.3721], ["N", 0.6667, 0.6667, 0.3721], ["N", 0.8333, 1.0, 0.3721], ["N", 0.6667, 0.1667, 0.3721], ["N", 0.8333, 0.5, 0.3721], ["N", 0.0, 0.8333, 0.3721], ["N", 1.0, 0.3333, 0.3721], ["H", 0.3333, 1.0, 0.3499], ["H", 0.1667, 0.1667, 0.3499], ["H", 0.3333, 0.5, 0.3499], ["H", 0.5, 0.8333, 0.3499], ["H", 0.6667, 0.6667, 0.3499], ["H", 0.6667, 0.1667, 0.3499], ["H", 0.8333, 0.5, 0.3499], ["H", 0.0, 0.8333, 0.3499], ["H", 1.0, 0.3333, 0.3499], ["Ga", 0.9995, 0.4909, 0.9999], ["Ga", 0.1595, 0.826, 0.9978], ["Ga", 0.9885, 0.9884, 0.9967], ["Ga", 0.165, 0.3284, 0.9983], ["Ga", 0.3301, 0.6642, 0.9997], ["Ga", 0.3229, 0.1554, 0.0012], ["Ga", 0.4985, 0.4965, 1.0], ["Ga", 0.6587, 0.8316, 0.0004], ["Ga", 0.4946, 0.9949, 0.9994], ["Ga", 0.6746, 0.3257, 0.9986], ["Ga", 0.8273, 0.6575, 0.0008], ["Ga", 0.8356, 0.1619, 0.0026], ["N", 0.1616, 0.6622, 0.0132], ["N", 0.3259, 0.9905, 0.0137], ["N", 0.1566, 0.1583, 0.0128], ["N", 0.3306, 0.4954, 0.0134], ["N", 0.4934, 0.8297, 0.0148], ["N", 0.4996, 0.3258, 0.0121], ["N", 0.6627, 0.664, 0.0139], ["N", 0.8301, 0.9922, 0.0146], ["N", 0.6647, 0.1582, 0.0143], ["N", 0.8337, 0.4936, 0.0141], ["N", 0.9958, 0.8273, 0.0131], ["N", 0.002, 0.3297, 0.0149], ["Ga", 0.1661, 0.6667, 0.0561], ["Ga", 0.3323, 0.998, 0.0565], ["Ga", 0.1643, 0.1655, 0.0559], ["Ga", 0.3328, 0.4994, 0.0562], ["Ga", 0.4993, 0.8331, 0.0568], ["Ga", 0.5006, 0.3324, 0.0558], ["Ga", 0.6662, 0.6667, 0.0566], ["Ga", 0.8336, 0.9985, 0.0568], ["Ga", 0.666, 0.1656, 0.0567], ["Ga", 0.8335, 0.4989, 0.0566], ["Ga", 0.0002, 0.8334, 0.0559], ["Ga", 0.0011, 0.3336, 0.0571], ["N", 0.0, 0.5, 0.0707], ["N", 0.1667, 0.8333, 0.0707], ["N", 0.0, 0.0, 0.0707], ["N", 0.1667, 0.3333, 0.0707], ["N", 0.3333, 0.6667, 0.0707], ["N", 0.3333, 0.1667, 0.0707], ["N", 0.5, 0.5, 0.0707], ["N", 0.6667, 0.8333, 0.0707], ["N", 0.5, 0.0, 0.0707], ["N", 0.6667, 0.3333, 0.0707], ["N", 0.8333, 0.6667, 0.0707], ["N", 0.8333, 0.1667, 0.0707], ["Ga", 0.0, 0.5, 0.1135], ["Ga", 0.1667, 0.8333, 0.1135], ["Ga", 0.0, 0.0, 0.1135], ["Ga", 0.1667, 0.3333, 0.1135], ["Ga", 0.3333, 0.6667, 0.1135], ["Ga", 0.3333, 0.1667, 0.1135], ["Ga", 0.5, 0.5, 0.1135], ["Ga", 0.6667, 0.8333, 0.1135], ["Ga", 0.5, 0.0, 0.1135], ["Ga", 0.6667, 0.3333, 0.1135], ["Ga", 0.8333, 0.6667, 0.1135], ["Ga", 0.8333, 0.1667, 0.1135], ["N", 0.1667, 0.6667, 0.1275], ["N", 0.3333, 1.0, 0.1275], ["N", 0.1667, 0.1667, 0.1275], ["N", 0.3333, 0.5, 0.1275], ["N", 0.5, 0.8333, 0.1275], ["N", 0.5, 0.3333, 0.1275], ["N", 0.6667, 0.6667, 0.1275], ["N", 0.8333, 1.0, 0.1275], ["N", 0.6667, 0.1667, 0.1275], ["N", 0.8333, 0.5, 0.1275], ["N", 0.0, 0.8333, 0.1275], ["N", 1.0, 0.3333, 0.1275], ["Ga", 0.1667, 0.6667, 0.1703], ["Ga", 0.3333, 1.0, 0.1703], ["Ga", 0.1667, 0.1667, 0.1703], ["Ga", 0.3333, 0.5, 0.1703], ["Ga", 0.5, 0.8333, 0.1703], ["Ga", 0.5, 0.3333, 0.1703], ["Ga", 0.6667, 0.6667, 0.1703], ["Ga", 0.8333, 1.0, 0.1703], ["Ga", 0.6667, 0.1667, 0.1703], ["Ga", 0.8333, 0.5, 0.1703], ["Ga", 0.0, 0.8333, 0.1703], ["Ga", 1.0, 0.3333, 0.1703], ["N", 0.0, 0.5, 0.1843], ["N", 0.1667, 0.8333, 0.1843], ["N", 0.0, 0.0, 0.1843], ["N", 0.1667, 0.3333, 0.1843], ["N", 0.3333, 0.6667, 0.1843], ["N", 0.3333, 0.1667, 0.1843], ["N", 0.5, 0.5, 0.1843], ["N", 0.6667, 0.8333, 0.1843], ["N", 0.5, 0.0, 0.1843], ["N", 0.6667, 0.3333, 0.1843], ["N", 0.8333, 0.6667, 0.1843], ["N", 0.8333, 0.1667, 0.1843], ["Ga", 0.0, 0.5, 0.227], ["Ga", 0.1667, 0.8333, 0.227], ["Ga", 0.0, 0.0, 0.227], ["Ga", 0.1667, 0.3333, 0.227], ["Ga", 0.3333, 0.6667, 0.227], ["Ga", 0.3333, 0.1667, 0.227], ["Ga", 0.5, 0.5, 0.227], ["Ga", 0.6667, 0.8333, 0.227], ["Ga", 0.5, 0.0, 0.227], ["Ga", 0.6667, 0.3333, 0.227], ["Ga", 0.8333, 0.6667, 0.227], ["Ga", 0.8333, 0.1667, 0.227], ["N", 0.1667, 0.6667, 0.241], ["N", 0.3333, 1.0, 0.241], ["N", 0.1667, 0.1667, 0.241], ["N", 0.3333, 0.5, 0.241], ["N", 0.5, 0.8333, 0.241], ["N", 0.5, 0.3333, 0.241], ["N", 0.6667, 0.6667, 0.241], ["N", 0.8333, 1.0, 0.241], ["N", 0.6667, 0.1667, 0.241], ["N", 0.8333, 0.5, 0.241], ["N", 0.0, 0.8333, 0.241], ["N", 1.0, 0.3333, 0.241], ["H", 0.3333, 1.0, 0.2633], ["H", 0.1667, 0.1667, 0.2633], ["H", 0.3333, 0.5, 0.2633], ["H", 0.5, 0.8333, 0.2633], ["H", 0.6667, 0.6667, 0.2633], ["H", 0.6667, 0.1667, 0.2633], ["H", 0.8333, 0.5, 0.2633], ["H", 0.0, 0.8333, 0.2633], ["H", 1.0, 0.3333, 0.2633], ["O", 0.0251, 0.92, 0.8263], ["O", 0.164, 0.3374, 0.957], ["Sm", 0.2052, 0.0629, 0.7988], ["Sm", 0.6684, 0.6795, 0.6854], ["O", 0.4284, 0.0424, 0.7086], ["Sm", 0.6669, 0.5187, 0.8752], ["O", 0.6498, 0.8498, 0.9607], ["Sm", 0.6579, 0.4831, 0.7546], ["O", 0.5725, 0.6202, 0.9031], ["O", 0.1557, 0.7745, 0.7269], ["O", 0.9979, 0.5314, 0.8942], ["Sm", 0.4298, 0.6016, 0.7445], ["O", 0.0756, 0.1984, 0.6953], ["O", 0.7934, 0.612, 0.7163], ["O", 0.0499, 0.9807, 0.6531], ["O", 0.6825, 0.3162, 0.876], ["O", 0.1952, 0.3947, 0.6504], ["O", 0.5107, 0.5064, 0.7149], ["O", 0.8627, 0.165, 0.9629], ["Sm", 0.5018, 0.3044, 0.9447], ["O", 0.7242, 0.3593, 0.7853], ["O", 0.2181, 0.39, 0.8977], ["O", 0.7165, 0.8456, 0.8475], ["O", 0.9273, 0.1721, 0.7616], ["O", 0.8863, 0.7185, 0.9013], ["Sm", 0.8918, 0.0203, 0.6775], ["O", 0.4814, 0.4314, 0.8492], ["Sm", 0.8128, 0.7775, 0.8112], ["Sm", 0.0461, 0.8056, 0.8656], ["Sm", 0.3351, 0.8332, 0.9303], ["O", 0.1242, 0.6963, 0.8349], ["O", 0.4495, 0.245, 0.7664], ["O", 0.1847, 0.3535, 0.8397], ["Sm", 0.9705, 0.7957, 0.738], ["O", 0.8074, 0.6467, 0.6547], ["O", 0.7753, 0.1168, 0.709], ["O", 0.8532, 0.1156, 0.8316], ["Sm", 0.119, 0.5686, 0.742], ["Sm", 0.5352, 0.1553, 0.7986], ["O", 0.38, 0.6517, 0.8386], ["O", 0.224, 0.4651, 0.7201], ["Sm", 0.8159, 0.4864, 0.6823], ["Sm", 0.9112, 0.5262, 0.8119], ["O", 0.5331, 0.9795, 0.8295], ["Sm", 0.0282, 0.3565, 0.6807], ["Ga", 0.9964, 0.3133, 0.9424], ["O", 0.6706, 0.3124, 0.654], ["O", 0.0873, 0.0588, 0.886], ["Sm", 0.5401, 0.7787, 0.8791], ["Sm", 0.4644, 0.0986, 0.875], ["Sm", 0.3498, 0.5248, 0.9328], ["Sm", 0.6822, 0.0406, 0.9364], ["Sm", 0.3241, 0.7886, 0.8139], ["Sm", 0.8972, 0.0558, 0.8752], ["Sm", 0.7342, 0.9618, 0.7447], ["Sm", 0.1271, 0.2027, 0.7418], ["Sm", 0.8039, 0.2737, 0.7482], ["O", 0.0807, 0.0007, 0.7584], ["Sm", 0.9651, 0.62, 0.9353], ["O", 0.3442, 0.2079, 0.6518], ["Sm", 0.1761, 0.5245, 0.8681], ["O", 0.939, 0.4337, 0.7145], ["O", 0.5239, 0.9651, 0.8986], ["O", 0.3121, 0.6873, 0.7708], ["O", 0.8359, 0.8764, 0.7144], ["O", 0.7073, 0.878, 0.7885], ["O", 0.9923, 0.5066, 0.6541], ["O", 0.2149, 0.2855, 0.786], ["O", 0.9663, 0.9523, 0.9564], ["O", 0.6835, 0.3095, 0.9585], ["O", 0.1455, 0.8151, 0.9553], ["Ga", 0.4576, 0.2039, 0.7285], ["O", 0.8112, 0.6344, 0.9609], ["O", 0.3075, 0.1415, 0.9608], ["O", 0.5261, 0.806, 0.7262], ["O", 0.3012, 0.1909, 0.7109], ["O", 0.3245, 0.6705, 0.9599], ["O", 0.6067, 0.0683, 0.7624], ["O", 0.9506, 0.3935, 0.8425], ["O", 0.8943, 0.2357, 0.9047], ["O", 0.6956, 0.8542, 0.6551], ["O", 0.003, 0.4449, 0.7789], ["Sm", 0.3866, 0.4756, 0.8148], ["O", 0.5464, 0.5668, 0.7794], ["Sm", 0.6252, 0.1261, 0.6798], ["Sm", 0.0175, 0.2818, 0.8065], ["O", 0.326, 0.9564, 0.7852], ["O", 0.6467, 0.31, 0.7176], ["O", 0.4373, 0.989, 0.6523], ["O", 0.4885, 0.996, 0.9591], ["Sm", 0.2615, 0.0269, 0.6767], ["Ga", 0.8644, 0.3575, 0.8797], ["Ga", 0.6882, 0.9625, 0.8212], ["O", 0.848, 0.1769, 0.6533], ["O", 0.0, 0.4699, 0.9588], ["O", 0.3697, 0.1328, 0.8348], ["O", 0.8669, 0.6637, 0.7766], ["O", 0.5031, 0.5303, 0.6537], ["Sm", 0.2758, 0.2667, 0.8721], ["O", 0.7444, 0.923, 0.9051], ["Sm", 0.756, 0.7668, 0.9349], ["O", 0.4941, 0.4867, 0.9594], ["Sm", 0.3365, 0.3714, 0.6818], ["Sm", 0.392, 0.8951, 0.7441], ["Sm", 0.1488, 0.0081, 0.9304], ["O", 0.4155, 0.234, 0.9015], ["O", 0.8213, 0.6244, 0.841], ["O", 0.3315, 0.6745, 0.9], ["O", 0.2355, 0.9119, 0.8954]]}, "structure_after_r2scan": {"lattice_angstrom": [[9.567, 5.524, 0.0], [-9.567, 5.524, 0.0], [0.0, 0.0, 45.759]], "sites_fractional": [["Ga", 0.9922, 0.5006, 0.6146], ["Ga", 0.1653, 0.8357, 0.6061], ["Ga", 0.0156, 0.9983, 0.611], ["Ga", 0.1647, 0.3426, 0.6125], ["Ga", 0.3336, 0.6644, 0.607], ["Ga", 0.3355, 0.18, 0.6132], ["Ga", 0.5044, 0.5076, 0.6136], ["Ga", 0.6681, 0.8414, 0.6148], ["Ga", 0.4815, 0.9927, 0.6124], ["Ga", 0.6625, 0.3271, 0.6144], ["Ga", 0.8258, 0.6677, 0.6147], ["Ga", 0.8364, 0.1704, 0.6115], ["N", 0.1661, 0.6671, 0.5996], ["N", 0.3259, 0.0073, 0.5973], ["N", 0.1681, 0.176, 0.5985], ["N", 0.3359, 0.5016, 0.5974], ["N", 0.4979, 0.8345, 0.5989], ["N", 0.5044, 0.3404, 0.599], ["N", 0.666, 0.6759, 0.5989], ["N", 0.8428, 0.0023, 0.6], ["N", 0.6591, 0.157, 0.5995], ["N", 0.8264, 0.4999, 0.5997], ["N", 0.9951, 0.8248, 0.5971], ["N", 0.9981, 0.3403, 0.598], ["Ga", 0.165, 0.6647, 0.5554], ["Ga", 0.334, 0.0029, 0.5551], ["Ga", 0.1674, 0.1685, 0.5563], ["Ga", 0.3342, 0.4985, 0.5554], ["Ga", 0.5019, 0.8347, 0.5559], ["Ga", 0.5015, 0.3349, 0.5568], ["Ga", 0.6666, 0.6678, 0.5569], ["Ga", 0.8345, 1.0, 0.557], ["Ga", 0.666, 0.1662, 0.5568], ["Ga", 0.8316, 0.4999, 0.5574], ["Ga", 0.9969, 0.8314, 0.555], ["Ga", 1.0, 0.3343, 0.5562], ["N", 0.0, 0.5, 0.5424], ["N", 0.1667, 0.8333, 0.5424], ["N", 0.0, 0.0, 0.5424], ["N", 0.1667, 0.3333, 0.5424], ["N", 0.3333, 0.6667, 0.5424], ["N", 0.3333, 0.1667, 0.5424], ["N", 0.5, 0.5, 0.5424], ["N", 0.6667, 0.8333, 0.5424], ["N", 0.5, 0.0, 0.5424], ["N", 0.6667, 0.3333, 0.5424], ["N", 0.8333, 0.6667, 0.5424], ["N", 0.8333, 0.1667, 0.5424], ["Ga", 0.0, 0.5, 0.4996], ["Ga", 0.1667, 0.8333, 0.4996], ["Ga", 0.0, 0.0, 0.4996], ["Ga", 0.1667, 0.3333, 0.4996], ["Ga", 0.3333, 0.6667, 0.4996], ["Ga", 0.3333, 0.1667, 0.4996], ["Ga", 0.5, 0.5, 0.4996], ["Ga", 0.6667, 0.8333, 0.4996], ["Ga", 0.5, 0.0, 0.4996], ["Ga", 0.6667, 0.3333, 0.4996], ["Ga", 0.8333, 0.6667, 0.4996], ["Ga", 0.8333, 0.1667, 0.4996], ["N", 0.1667, 0.6667, 0.4857], ["N", 0.3333, 1.0, 0.4857], ["N", 0.1667, 0.1667, 0.4857], ["N", 0.3333, 0.5, 0.4857], ["N", 0.5, 0.8333, 0.4857], ["N", 0.5, 0.3333, 0.4857], ["N", 0.6667, 0.6667, 0.4857], ["N", 0.8333, 1.0, 0.4857], ["N", 0.6667, 0.1667, 0.4857], ["N", 0.8333, 0.5, 0.4857], ["N", 0.0, 0.8333, 0.4857], ["N", 1.0, 0.3333, 0.4857], ["Ga", 0.1667, 0.6667, 0.4429], ["Ga", 0.3333, 1.0, 0.4429], ["Ga", 0.1667, 0.1667, 0.4429], ["Ga", 0.3333, 0.5, 0.4429], ["Ga", 0.5, 0.8333, 0.4429], ["Ga", 0.5, 0.3333, 0.4429], ["Ga", 0.6667, 0.6667, 0.4429], ["Ga", 0.8333, 1.0, 0.4429], ["Ga", 0.6667, 0.1667, 0.4429], ["Ga", 0.8333, 0.5, 0.4429], ["Ga", 0.0, 0.8333, 0.4429], ["Ga", 1.0, 0.3333, 0.4429], ["N", 0.0, 0.5, 0.4289], ["N", 0.1667, 0.8333, 0.4289], ["N", 0.0, 0.0, 0.4289], ["N", 0.1667, 0.3333, 0.4289], ["N", 0.3333, 0.6667, 0.4289], ["N", 0.3333, 0.1667, 0.4289], ["N", 0.5, 0.5, 0.4289], ["N", 0.6667, 0.8333, 0.4289], ["N", 0.5, 0.0, 0.4289], ["N", 0.6667, 0.3333, 0.4289], ["N", 0.8333, 0.6667, 0.4289], ["N", 0.8333, 0.1667, 0.4289], ["Ga", 0.0, 0.5, 0.3861], ["Ga", 0.1667, 0.8333, 0.3861], ["Ga", 0.0, 0.0, 0.3861], ["Ga", 0.1667, 0.3333, 0.3861], ["Ga", 0.3333, 0.6667, 0.3861], ["Ga", 0.3333, 0.1667, 0.3861], ["Ga", 0.5, 0.5, 0.3861], ["Ga", 0.6667, 0.8333, 0.3861], ["Ga", 0.5, 0.0, 0.3861], ["Ga", 0.6667, 0.3333, 0.3861], ["Ga", 0.8333, 0.6667, 0.3861], ["Ga", 0.8333, 0.1667, 0.3861], ["N", 0.1667, 0.6667, 0.3721], ["N", 0.3333, 1.0, 0.3721], ["N", 0.1667, 0.1667, 0.3721], ["N", 0.3333, 0.5, 0.3721], ["N", 0.5, 0.8333, 0.3721], ["N", 0.5, 0.3333, 0.3721], ["N", 0.6667, 0.6667, 0.3721], ["N", 0.8333, 1.0, 0.3721], ["N", 0.6667, 0.1667, 0.3721], ["N", 0.8333, 0.5, 0.3721], ["N", 0.0, 0.8333, 0.3721], ["N", 1.0, 0.3333, 0.3721], ["H", 0.3333, 1.0, 0.3499], ["H", 0.1667, 0.1667, 0.3499], ["H", 0.3333, 0.5, 0.3499], ["H", 0.5, 0.8333, 0.3499], ["H", 0.6667, 0.6667, 0.3499], ["H", 0.6667, 0.1667, 0.3499], ["H", 0.8333, 0.5, 0.3499], ["H", 0.0, 0.8333, 0.3499], ["H", 1.0, 0.3333, 0.3499], ["Ga", 0.0066, 0.4945, 0.9999], ["Ga", 0.1634, 0.8315, 0.0001], ["Ga", 0.9916, 0.9899, 0.9988], ["Ga", 0.1715, 0.329, 0.0012], ["Ga", 0.3348, 0.6673, 0.0022], ["Ga", 0.3343, 0.1637, 0.002], ["Ga", 0.5045, 0.5028, 0.0013], ["Ga", 0.6635, 0.8407, 0.0019], ["Ga", 0.4992, 0.9988, 0.0005], ["Ga", 0.6782, 0.3274, 0.9989], ["Ga", 0.8299, 0.6593, 0.0019], ["Ga", 0.8443, 0.1679, 0.0007], ["N", 0.1655, 0.6658, 0.0141], ["N", 0.3311, 0.9958, 0.0147], ["N", 0.163, 0.1582, 0.014], ["N", 0.3358, 0.4987, 0.0148], ["N", 0.4968, 0.8339, 0.016], ["N", 0.5082, 0.3336, 0.0132], ["N", 0.6683, 0.6717, 0.0145], ["N", 0.8359, 0.0003, 0.0152], ["N", 0.6723, 0.1614, 0.0141], ["N", 0.8391, 0.4952, 0.0141], ["N", 0.9971, 0.8278, 0.0145], ["N", 0.0071, 0.3331, 0.0152], ["Ga", 0.166, 0.6667, 0.0566], ["Ga", 0.3329, 0.9988, 0.0569], ["Ga", 0.1653, 0.1649, 0.0565], ["Ga", 0.3335, 0.4998, 0.057], ["Ga", 0.4997, 0.8339, 0.0576], ["Ga", 0.5019, 0.3336, 0.0562], ["Ga", 0.6669, 0.6679, 0.0569], ["Ga", 0.8343, 0.0005, 0.057], ["Ga", 0.6675, 0.1659, 0.0565], ["Ga", 0.8342, 0.4988, 0.0566], ["Ga", 1.0, 0.8333, 0.0567], ["Ga", 0.0008, 0.3335, 0.0571], ["N", 0.0, 0.5, 0.0707], ["N", 0.1667, 0.8333, 0.0707], ["N", 0.0, 0.0, 0.0707], ["N", 0.1667, 0.3333, 0.0707], ["N", 0.3333, 0.6667, 0.0707], ["N", 0.3333, 0.1667, 0.0707], ["N", 0.5, 0.5, 0.0707], ["N", 0.6667, 0.8333, 0.0707], ["N", 0.5, 0.0, 0.0707], ["N", 0.6667, 0.3333, 0.0707], ["N", 0.8333, 0.6667, 0.0707], ["N", 0.8333, 0.1667, 0.0707], ["Ga", 0.0, 0.5, 0.1135], ["Ga", 0.1667, 0.8333, 0.1135], ["Ga", 0.0, 0.0, 0.1135], ["Ga", 0.1667, 0.3333, 0.1135], ["Ga", 0.3333, 0.6667, 0.1135], ["Ga", 0.3333, 0.1667, 0.1135], ["Ga", 0.5, 0.5, 0.1135], ["Ga", 0.6667, 0.8333, 0.1135], ["Ga", 0.5, 0.0, 0.1135], ["Ga", 0.6667, 0.3333, 0.1135], ["Ga", 0.8333, 0.6667, 0.1135], ["Ga", 0.8333, 0.1667, 0.1135], ["N", 0.1667, 0.6667, 0.1275], ["N", 0.3333, 1.0, 0.1275], ["N", 0.1667, 0.1667, 0.1275], ["N", 0.3333, 0.5, 0.1275], ["N", 0.5, 0.8333, 0.1275], ["N", 0.5, 0.3333, 0.1275], ["N", 0.6667, 0.6667, 0.1275], ["N", 0.8333, 1.0, 0.1275], ["N", 0.6667, 0.1667, 0.1275], ["N", 0.8333, 0.5, 0.1275], ["N", 0.0, 0.8333, 0.1275], ["N", 1.0, 0.3333, 0.1275], ["Ga", 0.1667, 0.6667, 0.1703], ["Ga", 0.3333, 1.0, 0.1703], ["Ga", 0.1667, 0.1667, 0.1703], ["Ga", 0.3333, 0.5, 0.1703], ["Ga", 0.5, 0.8333, 0.1703], ["Ga", 0.5, 0.3333, 0.1703], ["Ga", 0.6667, 0.6667, 0.1703], ["Ga", 0.8333, 1.0, 0.1703], ["Ga", 0.6667, 0.1667, 0.1703], ["Ga", 0.8333, 0.5, 0.1703], ["Ga", 0.0, 0.8333, 0.1703], ["Ga", 1.0, 0.3333, 0.1703], ["N", 0.0, 0.5, 0.1843], ["N", 0.1667, 0.8333, 0.1843], ["N", 0.0, 0.0, 0.1843], ["N", 0.1667, 0.3333, 0.1843], ["N", 0.3333, 0.6667, 0.1843], ["N", 0.3333, 0.1667, 0.1843], ["N", 0.5, 0.5, 0.1843], ["N", 0.6667, 0.8333, 0.1843], ["N", 0.5, 0.0, 0.1843], ["N", 0.6667, 0.3333, 0.1843], ["N", 0.8333, 0.6667, 0.1843], ["N", 0.8333, 0.1667, 0.1843], ["Ga", 0.0, 0.5, 0.227], ["Ga", 0.1667, 0.8333, 0.227], ["Ga", 0.0, 0.0, 0.227], ["Ga", 0.1667, 0.3333, 0.227], ["Ga", 0.3333, 0.6667, 0.227], ["Ga", 0.3333, 0.1667, 0.227], ["Ga", 0.5, 0.5, 0.227], ["Ga", 0.6667, 0.8333, 0.227], ["Ga", 0.5, 0.0, 0.227], ["Ga", 0.6667, 0.3333, 0.227], ["Ga", 0.8333, 0.6667, 0.227], ["Ga", 0.8333, 0.1667, 0.227], ["N", 0.1667, 0.6667, 0.241], ["N", 0.3333, 1.0, 0.241], ["N", 0.1667, 0.1667, 0.241], ["N", 0.3333, 0.5, 0.241], ["N", 0.5, 0.8333, 0.241], ["N", 0.5, 0.3333, 0.241], ["N", 0.6667, 0.6667, 0.241], ["N", 0.8333, 1.0, 0.241], ["N", 0.6667, 0.1667, 0.241], ["N", 0.8333, 0.5, 0.241], ["N", 0.0, 0.8333, 0.241], ["N", 1.0, 0.3333, 0.241], ["H", 0.3333, 1.0, 0.2633], ["H", 0.1667, 0.1667, 0.2633], ["H", 0.3333, 0.5, 0.2633], ["H", 0.5, 0.8333, 0.2633], ["H", 0.6667, 0.6667, 0.2633], ["H", 0.6667, 0.1667, 0.2633], ["H", 0.8333, 0.5, 0.2633], ["H", 0.0, 0.8333, 0.2633], ["H", 1.0, 0.3333, 0.2633], ["O", 0.9938, 0.9594, 0.8298], ["O", 0.1819, 0.3312, 0.9611], ["Sm", 0.1727, 0.0755, 0.7997], ["Sm", 0.6445, 0.7016, 0.6857], ["O", 0.4566, 0.0727, 0.7063], ["Sm", 0.6633, 0.54, 0.8752], ["O", 0.6565, 0.8772, 0.9632], ["Sm", 0.6485, 0.5072, 0.754], ["O", 0.5506, 0.6155, 0.9047], ["O", 0.1714, 0.8267, 0.7198], ["O", 0.9521, 0.5179, 0.8948], ["Sm", 0.4334, 0.6361, 0.7464], ["O", 0.0733, 0.2047, 0.6946], ["O", 0.7783, 0.6389, 0.7149], ["O", 0.0648, 0.974, 0.649], ["O", 0.6431, 0.3238, 0.8834], ["O", 0.1833, 0.4011, 0.6501], ["O", 0.4882, 0.5159, 0.7151], ["O", 0.8854, 0.1828, 0.9607], ["Sm", 0.5259, 0.3332, 0.9413], ["O", 0.7081, 0.3861, 0.787], ["O", 0.1368, 0.3692, 0.9061], ["O", 0.6805, 0.8575, 0.8431], ["O", 0.9363, 0.2185, 0.7591], ["O", 0.8656, 0.7191, 0.9022], ["Sm", 0.9136, 0.0251, 0.6703], ["O", 0.4578, 0.4369, 0.8514], ["Sm", 0.7947, 0.8098, 0.8057], ["Sm", 0.0263, 0.8366, 0.8677], ["Sm", 0.3298, 0.8394, 0.9335], ["O", 0.1048, 0.7142, 0.8382], ["O", 0.4299, 0.265, 0.7641], ["O", 0.1581, 0.3713, 0.8432], ["Sm", 0.9675, 0.8227, 0.7342], ["O", 0.8043, 0.6787, 0.6539], ["O", 0.784, 0.1596, 0.7087], ["O", 0.8231, 0.12, 0.8244], ["Sm", 0.116, 0.6048, 0.7398], ["Sm", 0.5148, 0.1858, 0.8001], ["O", 0.3541, 0.6658, 0.8396], ["O", 0.2069, 0.4743, 0.724], ["Sm", 0.7889, 0.4941, 0.6803], ["Sm", 0.8986, 0.5579, 0.8119], ["O", 0.5072, 0.0032, 0.8309], ["Sm", 0.0065, 0.3603, 0.6826], ["Ga", 0.0312, 0.329, 0.9417], ["O", 0.6602, 0.2946, 0.6536], ["O", 0.0627, 0.0558, 0.8881], ["Sm", 0.5194, 0.7813, 0.8795], ["Sm", 0.4348, 0.0971, 0.8768], ["Sm", 0.3431, 0.5243, 0.9347], ["Sm", 0.6871, 0.0661, 0.9352], ["Sm", 0.303, 0.8086, 0.8145], ["Sm", 0.8696, 0.0527, 0.8704], ["Sm", 0.7682, 0.0017, 0.7437], ["Sm", 0.1394, 0.2394, 0.7422], ["Sm", 0.7943, 0.3072, 0.7481], ["O", 0.9957, 0.0016, 0.7628], ["Sm", 0.965, 0.6277, 0.9365], ["O", 0.3436, 0.2018, 0.6524], ["Sm", 0.1398, 0.5367, 0.8699], ["O", 0.9294, 0.4708, 0.7135], ["O", 0.5046, 0.9644, 0.8993], ["O", 0.3075, 0.7179, 0.7701], ["O", 0.8372, 0.8996, 0.7095], ["O", 0.6487, 0.883, 0.7838], ["O", 0.9809, 0.5161, 0.6535], ["O", 0.202, 0.2972, 0.79], ["O", 0.9615, 0.9504, 0.9593], ["O", 0.6902, 0.3053, 0.959], ["O", 0.1451, 0.828, 0.9588], ["Ga", 0.4549, 0.2224, 0.7263], ["O", 0.801, 0.6235, 0.9624], ["O", 0.3371, 0.1665, 0.9623], ["O", 0.541, 0.8332, 0.7215], ["O", 0.2823, 0.1755, 0.7116], ["O", 0.3362, 0.6775, 0.9626], ["O", 0.6045, 0.1019, 0.7654], ["O", 0.9056, 0.3984, 0.8416], ["O", 0.8303, 0.2053, 0.8956], ["O", 0.6718, 0.8846, 0.654], ["O", 0.9987, 0.4832, 0.7782], ["Sm", 0.3719, 0.4941, 0.8165], ["O", 0.5469, 0.5958, 0.7823], ["Sm", 0.6265, 0.0873, 0.6736], ["Sm", 0.9989, 0.3058, 0.8064], ["O", 0.3041, 0.9782, 0.7836], ["O", 0.6382, 0.3477, 0.7188], ["O", 0.4098, 0.9538, 0.65], ["O", 0.4895, 0.0068, 0.9608], ["Sm", 0.2599, 0.0004, 0.6778], ["Ga", 0.8214, 0.3485, 0.8789], ["Ga", 0.6498, 0.9748, 0.8174], ["O", 0.8548, 0.1824, 0.6512], ["O", 0.0239, 0.4819, 0.9588], ["O", 0.325, 0.1368, 0.8378], ["O", 0.868, 0.6906, 0.7741], ["O", 0.5009, 0.5318, 0.6527], ["Sm", 0.2417, 0.2655, 0.8733], ["O", 0.7293, 0.917, 0.9041], ["Sm", 0.7411, 0.7676, 0.9378], ["O", 0.5107, 0.5109, 0.961], ["Sm", 0.3253, 0.3628, 0.6799], ["Sm", 0.4093, 0.9306, 0.7445], ["Sm", 0.1563, 0.0354, 0.9334], ["O", 0.3673, 0.2239, 0.9049], ["O", 0.805, 0.6625, 0.8391], ["O", 0.3065, 0.6659, 0.9023], ["O", 0.2188, 0.9156, 0.8983]]}, "definitions": "The barrier for holes is the channel's valence edge less the insulator's, and that for electrons is the insulator's conduction edge less the channel's. By our own rule, the glass's valence edge passes over one filled level for every 20 anions, which in oxides usually puts it 0.2 to 0.7 eV under the highest, and with nitrogen can put it further. Its conduction edge passes over up to as many empty levels that are spread over fewer than ten atoms.", "run_times": ["r²SCAN and HSE06 on the channel's crystal in our DFT code (4 atoms): 11 s on 16 vCPUs (Intel Xeon).", "melt, quench and vibrations of the glass with PET-MAD, 6 runs (100 atoms): 1,388 to 3,920 s each on 4 vCPUs (AMD EPYC).", "r²SCAN relaxation of the glass in our DFT code, 6 runs (100 atoms): 283 to 720 s each on 16 vCPUs (Intel Xeon).", "levels of the glass in our DFT code, once with HSE06 and twice with dielectric-dependent PBE0, 6 runs (100 atoms): 407 to 651 s each on 16 vCPUs (Intel Xeon).", "melt and quench of the insulator on the channel with PET-MAD, 10 runs (277 atoms): 1,050 to 1,613 s each on 16 vCPUs (AMD EPYC).", "r²SCAN relaxation of the stack in our DFT code, 10 runs (367 atoms): 584 to 917 s each on 16 vCPUs (Intel Xeon)."]}